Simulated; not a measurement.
{"formula": "SrCa2Si6", "space_group": "C2/m", "property": "orbital make-up of the electronic states", "method": {"name": "r²SCAN, with Löwdin's projections of the states", "program": "our DFT code", "known_error": "In our tests on 61 crystals, our DFT code and VASP agreed within 0.05 eV on a centre and 1 point on a share nine times in ten, but another choice of orbitals often changes a share by 10 to 60% of itself, and typically moves a centre by 0.1 eV, or by 0.3 for an early metal's d and 0.7 for a metal's p."}, "notes": ["Our DFT code projects the states on free atoms' orbitals, made orthogonal by Löwdin's method, and our own script averages over energy, so counts and shares are approximate.", "A shell's centre is the mean energy of the middle 80% of its filled states, over all its element's atoms, and its marks are the means around their 10% and 90% points. Its count includes its share of the bonds, so a formally empty shell has one too.", "Energies are from the Fermi level, and states are counted down to −17 eV. A shell may have gaps between its marks, so its centre is a mean and needn't be a level. Weight in a distant band can pull a mark far out, and the centre too.", "Densities of states are of both spins, and are converged to about 5%, except beside narrow peaks and in dips. Those at the Fermi level are averaged over about 0.1 eV, so beside a steep edge they take in its tail.", "The rest of the states lies in shells that aren't named, such as most elements' outer s, or in no orbital, as between the atoms. Most metals' empty p shells aren't projected on, so their neighbours' counts and shares take in part of that weight.", "The empty d shells of Sr and Ca are projected on for the shares, and not for the counts.", "The d shells of Sr and Ca are wide enough to take in part of the neighbours' states, so their weight at the Fermi level can be too high."], "structure": {"cell": {"a": 12.103, "b": 3.92, "c": 8.4, "beta": 92.46}, "sites": [["Sr", "2a", 0, 0, 0], ["Ca", "4i", 0.3295, 0, 0.6673], ["Si", "4i", 0.0855, 0, 0.5769], ["Si", "4i", 0.2539, 0, 0.084], ["Si", "4i", 0.4171, 0, 0.2586]], "relaxed_in": "r²SCAN", "starting_structure": "a calculated one from the Materials Project"}, "values": {"filled_shells": {"Si 3p": {"electrons_per_atom": 3.2, "centre_eV": -3.8, "lower_mark_eV": -8.3, "upper_mark_eV": -1.3}}, "states_at_the_fermi_level_per_eV_per_atom": 0.16, "mean_states_per_eV_per_atom_in_ranges_from_the_fermi_level": {"−1.5 to 0 eV": 0.26, "−0.3 to 0 eV": 0.15, "0 to 0.3 eV": 0.19, "0 to 1.5 eV": 0.39}, "shares_at_the_fermi_level_percent": {"Si 3p": 41, "Ca 3d": 22, "Sr 4d": 12, "the rest": 26}, "states_at_the_fermi_level_per_eV_per_atom_of_its_element": {"Sr 4d": 0.17, "Ca 3d": 0.16, "Si 3p": 0.1}}, "ground_state": {"method": "r²SCAN", "program": "our DFT code", "energy_above_hull_meV_per_atom": 18, "magnetic_order": "none"}, "notes_on_the_results": {"notes": ["Within 1.5 eV of the Fermi level the density of states, per eV and atom and averaged over about 0.1 eV, is highest (0.82) at +1.40 eV. Within 1.5 eV of the Fermi level it is lowest (0.13) at −0.35 eV."]}, "run_times": {"this_property": ["Our DFT code, r²SCAN single point with density of states, 2 runs (9 atoms, 500 k-points, 2,592-point k-mesh for the density of states): 34 to 41 s each on 16 vCPUs (AMD EPYC).", "Of these, the runs added for the analysis of the shells (methods run: r²SCAN) used 9.1 vCPU-minutes.", "Of these, the runs added for the analysis of the Fermi level (methods run: r²SCAN) used 11 vCPU-minutes.", "A calculation may also rest on runs that weren't added for it."]}}